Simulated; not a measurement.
{"formula": "CaMg2Pd9", "space_group": "P4/mmm", "property": "plasma frequency and Fermi velocity", "method": {"name": "r²SCAN", "program": "The DFT code and BoltzTraP2 26.3.1", "known_error": "In our tests on 28 metals, its plasma frequencies missed the measured ones by 13% in the median and were mostly too high, most of all in the magnets Fe and FeSn, at 1.7 and 2.6 times the measured."}, "notes": ["BoltzTraP2 interpolated the bands from 12716 irreducible k-points. The sums over the Fermi surface are at 300 K, without spin–orbit coupling. The plasma frequency is Drude's, unscreened. All electrons are taken to have one mean free path λ, which isn't calculated. Correlations that make electrons heavier are left out."], "values": {"plasma_frequency_eV": 4.73, "rms_fermi_velocity_1e5_m_per_s": 4.0, "resistivity_times_mean_free_path_1e-16_ohm_m2": 11.3, "lowest_plasma_frequency_eV": 4.2, "highest_plasma_frequency_eV": 4.97, "resistivity_times_mean_free_path_along_best_axis_1e-16_ohm_m2": 10.3, "resistivity_times_mean_free_path_along_worst_axis_1e-16_ohm_m2": 14.1}, "structure": {"cell": {"a": 3.993, "c": 11.907}, "sites": [["Ca", "1a", 0, 0, 0], ["Mg", "2g", 0, 0, 0.3389], ["Pd", "1c", 0.5, 0.5, 0], ["Pd", "2e", 0, 0.5, 0.5], ["Pd", "2h", 0.5, 0.5, 0.3388], ["Pd", "4i", 0, 0.5, 0.1787]], "relaxed_in": "r²SCAN", "starting_structure": "a calculated one from the Alexandria database"}, "ground_state": {"method": "r²SCAN", "program": "dft", "energy_above_hull_meV_per_atom": 27, "magnetic_order": "none"}, "notes_on_the_results": {"notes": ["The plasma frequency is 4.97 eV in the ab plane and 4.20 along c, with a root mean square of 4.73. On their own k-mesh, these sums have 0.85 states per eV and atom at the Fermi level.", "The resistivity times λ is 10.3 × 10⁻¹⁶ Ω m² in the ab plane and 14.1 along c, with a harmonic mean of 11.3."]}, "run_times": {"this_property": ["r²SCAN single point with band energies (12 atoms, 256 k-points, bands at 50 k-points): 43 s on 4 vCPUs (Intel Xeon).", "r²SCAN single point with band energies, 34 runs (12 atoms, 256 k-points): from 8 s (bands at 126 k-points) to 73 s (bands at 795 k-points) on 16 vCPUs, summing to 14 min.", "BoltzTraP2, band interpolation and Boltzmann transport, 5 runs (12 atoms): from 6 s (9 bands, 50 irreducible k-points) to 24 s (9 bands, 1,734 irreducible k-points) on 4 vCPUs (Intel Xeon), summing to 58 s.", "BoltzTraP2, band interpolation and Boltzmann transport, 2 runs (12 atoms): 1.9 min (9 bands, 4,608 irreducible k-points) and 15 min (11 bands, 12,716 irreducible k-points) on 32 vCPUs.", "Together these used 13 vCPU-hours."]}}